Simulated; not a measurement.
{"step": "Ru(dmbd)(CO)3* → Ru(CO)3* + dmbd*", "covered_by": "O*, 12 in the cell, or 7.5 a nm²", "abbreviations": {"dmbd": "2,3-dimethylbutadiene, C6H10"}, "face": "Ru(0001)", "about": "Part of a network of reactions for the thermal atomic layer deposition of Ru on itself. The slab was cut from the crystal at rev-vdW-DF2's lattice (a = 2.711, c = 4.276 Å), and is 6.4 Å thick, with its lowest 50% of atoms held. In rev-vdW-DF2's tests of this slab with Cl, CO and an adatom, a finer k-mesh than the energies' moved an energy of adsorption by up to 0.01 eV (0.5%), a wider cell (where the site was the same) by 0.01 eV (0.6%), and more held layers by 0.07 eV (3.3%), where the percentages are of those energies' mean size.", "method": "Plane-wave PAW DFT in our DFT code. rev-vdW-DF2 made the structures and vibrations, from starts that learned potentials proposed, and r²SCAN+rVV10, optB88-vdW and RPBE are single points on those structures. optB88-vdW is close kin to rev-vdW-DF2, so their agreement shows little. RPBE has no dispersion, so it binds large fragments too weakly, to the slab and to each other. A star marks what is adsorbed. Energies are electronic, with no zero-point energy unless they say so. PET-MAD ran with D3 dispersion. The slab is Ru100, with its lowest 50 atoms held, in a cell of 1.59 nm² by 27.5 Å, with a dipole correction. Its k-mesh is 2×2 shifted for structures and 3×3 shifted for energies, which are extrapolated from a Gaussian smearing of 0.2 eV. Each energy had a search for lower electronic states. rev-vdW-DF2's also tested for a magnet, and the other methods have spin only where it found one. In a bond or a structure the slab's atoms are marked (s) and the layer's (l), and z is from the slab's highest atom under the layer alone. Atoms count as bonded within 1.22 times the sum of their covalent radii plus 0.1 Å, and hollows of different stacking aren't told apart. Wavenumbers are with the slab held still, so by the reduced mass the stretch of a bond to one of its atoms is too low, by up to about half where that atom is much the lighter. The layer is held still too, so the stretch of a heavy atom's bond to one of its light atoms can be several times too low. The layer's copies are spectators, and whatever the equation names is added to them. Every structure has that same count, which stay whole on the slab but are arranged anew, and its energy is taken against the layer alone, as its own search arranged it, which needn't be the lowest way. What is added can squeeze the spectators into the rest of a small cell, which can cost more than on a wide face at this coverage. Only a metal atom that is added, bare or in a complex, may bond to spectators, and not if one of its ligands is their like. Any other bond to one counts as another species, and so as another step. Whether such a layer would form, or last at a process's temperature, isn't tested here. Each reactant and product is at its lowest found, in a cell of its own with the whole layer. But Ru(dmbd)(CO)3* was sought by landing the free molecule, so a lower form may lie behind a barrier. A path may pass through such a form, and the values still count from the given one.", "the_layer_alone_in_rev-vdW-DF2": {"copies_by_their_bonds": {"O to 3 Ru": 12}}, "search": "The learned potential PET-MAD began 64 scans, tried tops in 96 further arrangements of the spectators, and refined the lowest. DFT tried 4 of its lowest paths, and a lower one may exist. Moves between sites, of the spectators too, are taken to be faster than the step.", "known_errors": ["Against 15 barriers of small molecules on Ru, Rh, Ir and NiAl, derived from measurements (three are those of functionals that match molecular beams, one of them RPBE), the mean absolute error was 0.41 eV (46% of the mean size) in rev-vdW-DF2, 0.50 (55%) in r²SCAN+rVV10, 0.35 (39%) in optB88-vdW and 0.16 (18%) in RPBE. On average rev-vdW-DF2 put the 7 from the gas 0.56 eV (77%) too low, the 5 splittings on the surface 0.29 eV (31%) too low and the 3 recombinations 0.28 eV (22%) too high. In rev-vdW-DF2, 29 differences between them of over 0.2 eV (0.87 on average) were 58% off, and 86% had the right sign. So rev-vdW-DF2 missed our pass mark (0.2 eV and 25%, with differences under 50% off and 85% right in sign). RPBE met it. Trends between faces are barely tested. No measured case had a halogen, a precursor or a large ligand, or was on Mo or a silicide.", "In all 26 whole reactions that were checked against tabulated enthalpies (of metal halides, carbonyls and RuO₄), all four methods put the way from the gaseous precursor to the film too far uphill, by a mean 1.6 to 1.9 eV a molecule (47% to 57% of the mean size). Their spread doesn't show this error, and how it's shared among the steps is unknown.", "That check is of clean faces. Among spectators only two values were checked, water's binding among O on Ru and CO's barrier to burning among O on Rh (with 0.44 of a layer, against the measured 0.5), and the mean absolute error was 0.18 eV (20% of the mean size) in rev-vdW-DF2, 0.33 (37%) in r²SCAN+rVV10, 0.18 (21%) in optB88-vdW and 0.27 (30%) in RPBE. These are too few for a pass.", "A lower arrangement may exist. A fragment that is no step's reactant has seldom had such a start.", "It found one for 1 of the 2 that had none.", "In 14 random cases with no spin in the narrower cells, VASP's r²SCAN+rVV10 gave the saddles' heights over their two ends within 0.008 eV of this program's on average (1.0% of their mean size), and 0.04 eV at worst."], "outcome": "On the lowest proposed path DFT couldn't converge this step's saddle, so the barrier is only an estimate, which may be too high or too low. The top is no stationary point: DFT relaxed it with its reacting coordinates held where PET-MAD's path was highest, and with springs on any other bond within the adsorbate that was about to part. Its distances from the slab were held too, as a first relaxation slid away from that point or was otherwise unsound. ", "entrance": "PET-MAD pressed the molecule through the layer onto the slab and lifted it off in several ways, and DFT relaxed only the highest point of the lowest one or two, with the height of its centre held and springs that keep its bonds from stretching far, which can raise it. A point whose layer then moved by over 0.8 Å is passed over, so the easiest way in may be lower. It lay 2.3 Å from the slab, and at -0.60 eV against the free molecule in rev-vdW-DF2. So no clear barrier over the gas was seen, but the potential may hide one further in.", "in_rev-vdW-DF2": {"apart": {"Ru(dmbd)(CO)3*": "Ru to 3 Ru; C to 1 Ru (×2); C to 3 Ru; C to 2 Ru; O to 1 Ru"}, "at_the_top": {"bonds_to_the_slab_Å": {"Ru1–Ru(s)": [2.5, 2.64, 2.68], "C18–Ru(s)": [2.02, 2.07, 2.11], "C20–Ru(s)": [2.09], "C22–Ru(s)": [2.02]}, "own_bonds_Å": {"C2–C5": 1.35, "C5–C6": 1.51, "C5–C10": 1.47, "C10–C11": 1.35, "C10–C14": 1.51, "Ru1–C18": 2.51, "Ru1–O19": 2.14, "C18–O19": 1.25, "Ru1–C20": 1.95, "C20–O21": 1.18, "Ru1–C22": 2.0, "C22–O23": 1.18}, "bader_charge_e": -0.56, "bader_charges_e": {"Ru1": 0.58, "C2": -0.08, "C5": -0.01, "C6": 0.02, "C10": -0.01, "C11": -0.07, "C14": 0.03, "C18": 0.41, "O19": -1.05, "C20": 0.73, "O21": -1.06, "C22": 0.76, "O23": -1.05}, "work_function_eV": {"the_layer_alone": 6.06, "with_it": 5.83}, "wavenumbers_cm-1": "49i 25 45 55 62 74 81 93 109 121 126 180 193 212 214 219 230 270 308 310 335 364 371 404 410 418 448 463 465 483 500 518 552 652 727 760 891 905 906 953 984 1009 1020 1026 1172 1332 1364 1366 1380 1391 1392 1425 1428 1437 1459 1574 1596 1795 1819 2929 2948 2981 2998 3040 3042 3051 3061 3144 3146", "to_the_nearest_spectators_Å": ["H7–O(l) 2.39", "H15–O(l) 2.59", "H13–O(l) 2.62"]}}, "notes": ["The clean face's top is no saddle.", "In RPBE the reactant lies above the free molecule at this structure, so barriers and rates from that state mean little there."], "doubts": ["Some of these results are doubtful; see the notes after them."], "notes_on_the_results": {"doubts": ["Ru(dmbd)(CO)3* has a ligand that touches its Ru only by another atom than the usual C, which is 2.63 Å away.", "In rev-vdW-DF2 2 of 7 starts of Ru(dmbd)(CO)3* didn't stay as they were. The lowest of those became Ru(dmbd)(CO)2* + CO*, 0.21 eV below the given state, which may be short-lived.", "Ru(dmbd)(CO)3* on the clean face has a ligand that touches its Ru only by another atom than the usual C, which is 2.70 Å away.", "In rev-vdW-DF2 1 of 4 starts of Ru(dmbd)(CO)3* on the clean face didn't stay as they were. The lowest of those became Ru(dmbd)(CO)2* + CO*, 0.15 eV above the given state, which may be short-lived."]}, "run_times": ["a search for a fragment's layers with the learned potential PET-MAD (137 atoms): 3,325 s on 16 vCPUs (AMD EPYC).", "anneals by molecular dynamics, and relaxations with a learned potential, and not DFT (112 atoms): 113 s on one shared H100.", "relaxations with a learned potential, and not DFT (112 atoms): 1 s on one shared H100.", "rev-vdW-DF2 relaxation of a slab in our DFT code, 4 runs (112 atoms): 83 to 99 s each on 16 vCPUs (AMD EPYC).", "rev-vdW-DF2 single point on a slab in our DFT code, with a search for lower electronic states, 4 runs (112 to 135 atoms): 66 to 1,392 s each on 16 vCPUs (AMD EPYC).", "a search for a fragment's poses with the learned potential PET-MAD (123 atoms): 978 s on 16 vCPUs (AMD EPYC).", "a search for a step's saddles with the learned potential PET-MAD, 3 runs (123 to 135 atoms): 2,233 to 6,877 s each on 16 vCPUs (AMD EPYC).", "a search for a fragment's poses among spectators with the learned potential PET-MAD (135 atoms): 970 s on 16 vCPUs (AMD EPYC).", "rev-vdW-DF2 search for a saddle and its ends in our DFT code, with the learned potential PET-MAD choosing the steps (135 atoms): 3,528 s on 16 vCPUs (AMD EPYC).", "r²SCAN+rVV10 single point on a slab in our DFT code, with a search for lower electronic states, 2 runs (112 to 135 atoms): 411 to 614 s each on 16 vCPUs (AMD EPYC).", "optB88-vdW single point on a slab in our DFT code, with a search for lower electronic states, 2 runs (112 to 135 atoms): 93 to 237 s each on 16 vCPUs (AMD EPYC).", "RPBE single point on a slab in our DFT code, with a search for lower electronic states, 2 runs (112 to 135 atoms): 111 to 167 s each on 16 vCPUs (AMD EPYC).", "rev-vdW-DF2 relaxation of a held top in our DFT code, with the learned potential PET-MAD choosing the steps (135 atoms): 238 s on 16 vCPUs (AMD EPYC).", "rev-vdW-DF2 force constants of an adsorbate by finite differences in our DFT code, 4 runs (135 atoms): 1,741 to 2,477 s each on 16 vCPUs (AMD EPYC)."]}